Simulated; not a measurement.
{"formula": "Ba2TiO4", "space_group": "P2_1/c", "property": "relaxed structure and ground state", "method": {"name": "r²SCAN", "program": "dft", "in_general": "The crystal is relaxed with density functional theory in a plane-wave PAW code, using r²SCAN, a meta-GGA functional, with spin. DFT starts from a learned potential's guess (PET-MAD or PET-OMat) where that lies near the starting structure, and from the starting structure too where the guess goes far. A few collinear magnetic orders are tried wherever a moment survives, and the relaxation keeps the starting symmetry unless such an order lowers it. All this is at 0 K, for perfectly ordered crystals, without zero-point energy, spin–orbit coupling, a Hubbard U or long-range dispersion forces."}, "structure": {"cell": {"a": 6.148, "b": 7.682, "c": 11.873, "beta": 117.45}, "sites": [["Ba", "4e", 0.0251, -0.0011, 0.3007], ["Ba", "4e", 0.3069, 0.1594, 0.0743], ["Ti", "4e", 0.3434, 0.72, 0.0828], ["O", "4e", 0.1424, 0.6755, 0.6375], ["O", "4e", 0.2591, 0.6813, 0.4281], ["O", "4e", 0.2791, 0.0091, 0.5655], ["O", "4e", 0.3336, 0.2397, 0.8116]], "relaxed_in": "r²SCAN", "starting_structure": "a measured one from the Crystallography Open Database", "before_relaxation": {"space_group": "P2_1/c", "cell": {"a": 6.096, "b": 7.681, "c": 11.902, "beta": 117.77}, "sites": [["Ba", "4e", 0.0285, 0.0002, 0.3006], ["Ba", "4e", 0.31, 0.1588, 0.0754], ["Ti", "4e", 0.3413, 0.7202, 0.0824], ["O", "4e", 0.1445, 0.6757, 0.6396], ["O", "4e", 0.2505, 0.6801, 0.4267], ["O", "4e", 0.2872, 0.0066, 0.569], ["O", "4e", 0.3333, 0.2366, 0.8143]]}}, "values": {"volume_Å3_per_atom": 17.77, "density_g_per_cm3": 5.16, "formation_energy_eV_per_atom": -3.286, "cohesive_energy_eV_per_atom": 6.16, "band_gap_eV": 4.8, "least_direct_gap_eV": 4.91, "magnetic_order": "none"}, "measured": ["Measured at an unlisted temperature: a = 6.096 Å, b = 7.681 Å, c = 11.902 Å and β = 117.77° (Wu and Brown, Acta Crystallographica B 29, 2009, 1973; COD 2107242). The relaxed volume is 0.9% larger. In the measured cell, the relaxed fractional coordinates put every atom within 0.06 Å of its measured place."], "notes_on_the_results": {"notes": ["Relaxed Ba₂TiO₄: space group P2_1/c, 28 atoms in the primitive cell, 17.77 Å³ per atom, 5.16 g/cm³", "Neighbours: Ba1 has 8 O at 2.70 to 2.96 Å. Ba2 has 8 O at 2.55 to 3.47 Å and 1 Ti at 3.38 Å [2 more O at 3.66 to 3.76 Å]. Ti has 4 O (1 at 1.79, 1 at 1.82 and 2 at 1.83 Å) [TiO₄ tetrahedron, angles 104 to 113°]. O1 has 1 Ti at 1.83 Å and 4 Ba at 2.71 to 2.98 Å. O2 has 1 Ti at 1.83 Å and 5 Ba (4 at 2.69 to 3.08 and 1 at 3.47 Å). O3 has 1 Ti at 1.79 Å and 3 Ba (1 at 2.55, 1 at 2.79 and 1 at 2.96 Å). O4 has 1 Ti at 1.82 Å and 4 Ba (3 at 2.70 to 2.85 and 1 at 3.26 Å). The shortest Ba–Ba distance is 3.91 Å.", "Formation energy: −3.286 eV per atom, from bcc Ba (space group Im-3m), ω-Ti (space group P6/mmm, lower in r²SCAN than its usual form) and O₂ molecules.", "Magnetism: no moments survive from a start with parallel spins.", "Band gap (r²SCAN): 4.80 eV, indirect, from the zone-boundary point k = (0.5, 0, 0) to Γ. The least direct gap is 4.91 eV, at Γ. Here k is in the reciprocal axes of the conventional cell."]}, "run_times": {"this_calculation": ["r²SCAN single point, 2 runs (28 atoms): 14 s (24 k-points, spin-polarised) and 14 s (80 k-points) on 16 vCPUs (AMD EPYC).", "r²SCAN relaxation (28 atoms, 24 k-points, 5 steps): 18 s on 16 vCPUs (AMD EPYC).", "r²SCAN single point with band energies, 3 runs (28 atoms, 24 k-points): from 9 s (bands at 10 k-points) to 21 s (bands at 74 k-points) on 16 vCPUs (AMD EPYC), summing to 40 s.", "Together these used 23 vCPU-minutes."]}}